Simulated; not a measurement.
{"formula": "Sr2Pd2Ga", "space_group": "C2/c", "property": "optical response and colour of a metal", "method": {"name": "r²SCAN", "program": "dft", "known_error": "In our tests on 21 metals, its reflectance near 633 nm missed the measured one by 4 percentage points in the median, but by 19 to 28 in copper, TiN and AuAl₂, and in an earlier test by 38 in VN."}, "notes": ["The spectrum is that of independent particles, without local fields or spin–orbit coupling. The free electrons' damping isn't calculated, but taken as 0.1 eV. The transitions between bands are smeared by 0.1 eV, and their lifetimes, which would smooth peaks and dips, are left out.", "A reflectance is a flat surface's at normal incidence, and the colour is that of its mirror reflection in daylight. They and ε are means over polarisations. The film is free-standing and has that mean ε, and the sunlight is AM1.5G. The sphere is far smaller than the wavelength, and a value for a range is a mean over photon energy.", "The lowest plasmon is taken as the first energy at which ε₁ rises through zero with an ε₂ under 2, or under 5 if that zero is sharp. The strongest peak of energy loss can lie far higher."], "structure": {"cell": {"a": 10.186, "b": 6, "c": 8.038, "beta": 102.44}, "sites": [["Sr", "8f", 0.15, 0.1319, 0.1485], ["Pd", "8f", 0.1251, 0.3707, 0.5037], ["Ga", "4e", 0, 0.6184, 0.25]], "relaxed_in": "r²SCAN", "starting_structure": "a calculated one from the Alexandria database"}, "values": {"unscreened_plasma_energy_of_free_electrons_eV": 2.57, "least_unscreened_plasma_energy_over_polarisations_eV": 1.86, "polarisation_of_plasmon_and_onset": "in the direction in which the crystal conducts best", "lowest_plasmon_eV": 7.17, "interband_onset_eV": null, "reflectance_percent": {"450 nm": 48, "550 nm": 60, "633 nm": 61, "650 nm": 62}, "permittivity_at_633_nm": {"ε1": -6.9, "ε2": 14}, "interband_ε2": {"0.5 eV": 57, "0.75 eV": 47, "1 eV": 41, "1.25 eV": 31, "1.5 eV": 22, "2 eV": 13, "3 eV": 6.4, "5 eV": 4.8}, "plasmonic_quality_−ε1/ε2_at_633_nm": 0.51, "colour_CIELAB": {"L*": 81, "a*": -2, "b*": 10, "C*": 10}, "sunlight_absorbed_by_an_opaque_piece_percent": 40, "daylight_through_a_10_nm_film_percent": 38, "width_of_hyperbolic_range_eV": 0.0, "absorption_of_a_small_sphere_in_water_um2_per_um3": {"400 to 700 nm": 29, "700 to 1350 nm": 4.7}, "mean_interband_ε2_from_800_to_2500_nm": 39}, "ground_state": {"method": "r²SCAN", "program": "dft", "energy_above_hull_meV_per_atom": 0, "magnetic_order": "none"}, "notes_on_the_results": {"notes": ["The free electrons' plasma energy is 2.57 eV (3.5 at 12° from c, 2.0 at 25° from a and 1.9 along b). The plasmon is given for light polarised in the direction in which the crystal conducts best. With the transitions between bands, the lowest plasmon lies at 7.17 eV, where that polarisation's ε₁ rises through zero and ε₂, with the free electrons' part, is 1.9.", "Up to 8 eV, the mean ε₂ of the transitions between bands has a local peak of 7.4 at 4.5 eV. For light polarised in the direction in which the crystal conducts best, the ε₂ of the transitions between bands is already over 1 at 0.3 eV, the lowest energy that is looked at, so no onset is given. A clear window, in which it stays under 1 just above the plasmon, is looked for only where the plasmon lies under 5 eV.", "At 633 nm, by axis, ε is −15 + 9.8i at 15° from c, −3.1 + 15i along b and −2.8 + 16i at 27° from a. Depending on the polarisation, the reflectance runs from 53 to 77%, a contrast of 23 points by the unrounded values.", "Between 0.5 and 5 eV, a small sphere of it in water absorbs with its most prominent peak at 3.74 eV, where its cross-section for each volume is 62 μm² per μm³ and ε is −2.4 + 4.5i for the polarisation that absorbs most. By 5 eV that cross-section has risen further, to 92. The sphere's plasmon needs ε₁ near −3.5 and a small ε₂.", "From 3.13 eV to 4.50 eV, ε₁ is negative for one polarisation and positive for another, and that is the widest of several such stretches. But to count as hyperbolic it has to be larger in size than ε₂ in both, and no such range is 0.05 eV wide. Within that stretch it comes nearest at 3.98 eV, where ε is −1.7 + 4.0i at 31° from a and 2.3 + 5.5i along b."]}, "run_times": {"this_property": ["r²SCAN single point with independent-particle optics (10 atoms, 288 k-points, 107 empty bands, k·p interpolation between the k-points): 21 min on 16 vCPUs (AMD EPYC)."]}}